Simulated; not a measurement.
{"material": "amorphous Ge₂₉Sn₂₇In₂₃Zn₂₁ oxide", "nominal_atomic_percent": {"Ge": 10.84, "In": 8.6, "O": 62.62, "Sn": 10.09, "Zn": 7.85}, "how_its_cells_were_made": "The learned potential PET-MAD-S 1.6 cooled 6 melts of about 100 atoms (starting temperature 3300 to 4100 K) at 72 to 91 K/ps, with its pressure corrected to DFT's, to 45% of their starting temperature, and then to 300 K in a few ps. VASP, in r²SCAN+rVV10 without spin, then relaxed each glass's atoms and volume at 0 K. Springs kept the hot anions from pairing. So fast a quench leaves more disorder than a real glass has, and the composition may really crystallise or unmix.", "cell": "Number 2 of 6. One cell's values scatter about the glass's.", "atoms_in_the_cell": {"Ge": 11, "In": 8, "O": 62, "Sn": 10, "Zn": 8}, "structure": {"method": "A learned potential's quench, last relaxed in r²SCAN+rVV10 by our DFT code.", "cubic_cell_side_angstrom": 10.87, "positions_angstrom": {"Ge": [[0.4, 4.93, 1.14], [6.8, 4.33, 10.22], [6.15, 3.77, 5.72], [2.52, 3.89, 10.13], [7.96, 6.36, 5.57], [9.59, 2.01, 4.69], [0.83, 6.98, 5.6], [0.11, 0.74, 0.15], [2.35, 4.93, 3.86], [5.13, 10.41, 7.21], [1.47, 8.5, 8.39]], "In": [[9.52, 7.56, 3.0], [6.8, 7.26, 8.03], [3.81, 7.53, 6.24], [10.56, 8.16, 10.8], [2.69, 0.91, 8.89], [8.46, 10.59, 1.58], [8.37, 10.35, 8.56], [0.08, 0.52, 7.09]], "O": [[9.52, 3.14, 3.4], [7.37, 8.03, 5.87], [9.77, 1.54, 1.14], [1.98, 3.7, 5.08], [6.79, 10.64, 6.81], [8.92, 7.47, 1.01], [2.07, 9.7, 3.84], [3.94, 9.68, 6.16], [10.67, 8.18, 8.74], [9.55, 4.72, 1.12], [7.1, 3.06, 7.05], [6.73, 0.48, 9.53], [6.14, 10.36, 3.98], [4.52, 3.66, 6.31], [6.72, 4.09, 1.1], [4.98, 7.92, 10.81], [0.11, 8.8, 2.05], [0.73, 1.29, 9.53], [1.21, 3.58, 0.4], [1.49, 0.41, 1.26], [9.77, 10.24, 10.72], [3.36, 2.4, 10.23], [2.46, 4.4, 8.43], [5.17, 9.09, 8.35], [0.15, 5.61, 6.33], [5.47, 3.77, 9.25], [6.38, 5.49, 5.24], [6.4, 3.17, 4.12], [4.19, 1.1, 4.56], [9.29, 1.29, 8.14], [9.38, 9.92, 6.67], [7.35, 1.46, 1.99], [8.78, 6.04, 4.11], [0.97, 5.16, 2.81], [8.12, 3.3, 9.81], [1.77, 8.85, 10.68], [4.48, 1.09, 7.69], [6.97, 6.04, 9.91], [3.57, 5.11, 0.09], [6.77, 9.5, 0.98], [4.6, 7.95, 4.29], [5.01, 6.42, 7.42], [1.66, 10.2, 7.95], [6.27, 6.92, 2.19], [10.63, 3.98, 8.52], [8.09, 1.11, 4.78], [1.76, 8.04, 6.63], [8.17, 5.8, 7.21], [1.76, 1.97, 7.07], [7.55, 8.57, 9.46], [2.74, 7.34, 8.8], [3.96, 4.87, 3.19], [4.03, 10.05, 2.12], [2.98, 7.53, 1.84], [3.83, 10.72, 10.36], [0.01, 0.79, 4.89], [9.98, 3.01, 6.12], [2.37, 6.41, 4.84], [10.66, 8.02, 4.73], [0.89, 6.32, 0.19], [8.86, 9.59, 3.45], [4.59, 2.15, 2.0]], "Sn": [[2.95, 7.09, 10.76], [2.03, 9.36, 1.82], [5.56, 9.85, 10.21], [4.05, 9.97, 4.18], [7.04, 7.48, 0.45], [8.93, 3.25, 7.94], [8.54, 3.09, 1.67], [7.88, 10.01, 5.23], [5.87, 1.43, 3.38], [0.95, 3.88, 6.94]], "Zn": [[3.44, 1.09, 0.96], [5.36, 6.18, 3.71], [3.24, 2.22, 5.75], [6.0, 2.02, 8.59], [0.15, 9.88, 4.16], [4.84, 8.22, 2.09], [4.7, 4.01, 1.59], [4.34, 4.73, 7.96]]}}, "density": {"method": "The volume that VASP's r²SCAN+rVV10 gave after the learned potential's quench.", "known_error": "It was 4% from the measured density (root mean square) in 45 oxide glasses and dense films.", "g_per_cm3": 5.71}, "thermal_conductivity": {"method": "Calculated by the harmonic theory of Allen and Feldman, in r²SCAN+rVV10 without spin, by our plane-wave PAW DFT code. That relaxed the cell's atoms again at its volume, to 0.003 eV/Å, and found its force constants by perturbation theory, at 500 eV and Γ. They were interpolated to 4×4×4 wavevectors, with the long-ranged forces of the Born charges. A mode's diffusivity sums its couplings to the others by the heat flux, and we gave that sum's delta function a Gaussian's standard deviation of 1.1 meV, which is four spacings of the lower half of the modes. The modes have Bose–Einstein statistics, and the structure is frozen at every temperature. Anharmonicity, the long free paths of sound waves, any electrons' heat and a film's interfaces are left out.", "known_error": "It usually reads low, and it failed its check on films. For about 55 bulk oxide glasses at room temperature, it gave a median 0.8 of the measured value, and 0.65 to 1.1 for eight in ten. About a quarter of those were measured as diffusivities, which we multiplied by our own heat capacities. For 19 oxide and nitride films the median was 0.8 too, but that range was 0.5 to 1.6, and it predicted the changes between one laboratory's films no better than assuming none. In–Zn and In–Ga–Zn oxides read 0.45 to 0.75, and no oxide of Hf or Zr could be checked. Other temperatures are nearly unchecked, and the cold values can be much lower still, as Si₃N₄'s was at 100 K.", "at_300_k_w_per_m_k": 0.668, "along_x_y_and_z_at_300_k_w_per_m_k": [0.662, 0.641, 0.7], "by_temperature_w_per_m_k": {"100 K": 0.398, "150 K": 0.511, "200 K": 0.584, "250 K": 0.633, "300 K": 0.668, "400 K": 0.71, "500 K": 0.733, "600 K": 0.747}}, "dielectric_response": {"method": "Perturbation theory in r²SCAN+rVV10 by our DFT code, on a shifted 2×2×2 mesh, with the ions' part from the harmonic modes at Γ. One soft mode can dominate that part in a cell.", "known_error": "These weren't themselves checked against measurements. In 356 oxide cells both constants were a median 2% above those of a method in VASP, whose static constant erred by about 25% against measured oxides. That one was 1.6 to 1.8 times too high for five of nine films with much La or Zr, and only 0.4 to 0.6 of the four highest measured constants, those of Nb₂O₅, SrTa₂O₆, LaLuO₃ and a bismuth borate.", "electronic_dielectric_constant": 3.83, "static_dielectric_constant": 14.7, "mean_born_charges_e": {"Ge": 3.36, "In": 3.26, "O": -1.95, "Sn": 4.01, "Zn": 2.22}}, "run_times": ["r²SCAN+rVV10 relaxation, perturbation theory with a field and Allen–Feldman sums in our DFT code (99 atoms): 711 s on 16 vCPUs (AMD EPYC)."]}